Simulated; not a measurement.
{"formula": "Pt2MnSi", "space_group": "Cmcm", "property": "magnetocrystalline anisotropy and orbital moments", "method": {"name": "r²SCAN with spin–orbit coupling, in the projected form, by second variation, summed by tetrahedra", "program": "dft", "known_error": "On 20 ferromagnetic metals in our tests, given their measured structures and orders, it had the measured easy direction for 16 and the anisotropy constant within a factor of two for 10, but another order can reverse its sign. r²SCAN has no unique form for spins that can tilt. On 60 random magnets with small cells, in the DFT code but with smearing, older PAW data and coarser k-meshes, the spin–orbit part in its multicollinear form, which we trust less, differed from the projected form's by a median of 21%, and had the other sign for 6. In the projected form, second variation came within 10% of self-consistent runs for 56 of the 58 of those that had both."}, "notes": ["These values belong to the calculated collinear order, which may well not be the real one, and another order would have others.", "The anisotropy field is 2K/M, the magnetic hardness is √(K/μ₀M²), and the bound on the energy product is for a coercivity as large as that field.", "With so heavy an element, second variation can be a third off a self-consistent result.", "The anisotropy is for 0 K, and includes the dipolar energy. We haven't tested the orbital moments against measurements.", "The remaining notes are on the crystal's structure and ground state.", "r²SCAN can give a metal moments that are too large, or that the real one lacks, and can choose the wrong order."], "caution": "The crystal's structure or ground state is in some doubt; see the notes after the results.", "structure": {"cell": {"a": 3.401, "b": 10.107, "c": 6.941}, "sites": [["Pt", "8f", 0, 0.1341, 0.0421], ["Mn", "4c", 0, 0.4662, 0.25], ["Si", "4c", 0, 0.7389, 0.25]], "relaxed_in": "r²SCAN", "starting_structure": "a calculated one from the Alexandria database"}, "values": {"anisotropy_constant_MJ_per_m3": 2.89, "anisotropy_energy_meV_per_magnetic_atom": 1.1, "easy_axis": "c", "hard_axis": "b", "direction_is_clear_of_the_k_point_error": true, "anisotropy_field_T": 8.8, "magnetic_hardness_parameter": 2.32, "bound_on_the_energy_product_kJ_per_m3": 134, "spin_magnetisation_T": 0.82, "orbital_moments_μB": {"spins along c": {"Pt": 0.008, "Mn": 0.02, "Si": 0.003}, "spins along a": {"Pt": 0.011, "Mn": 0.036, "Si": -0.007}}}, "ground_state": {"method": "r²SCAN", "program": "dft", "energy_above_hull_meV_per_atom": 2, "magnetic_order": "ferromagnetic", "kind_of_order_is_decided_in_this_method": false}, "notes_on_the_results": {"notes": ["Spin–orbit coupling is added to the collinear state by second variation. In r²SCAN the spin moments within atomic spheres are Pt 0.09, Mn 4.09, Si −0.04 μB.", "The easiest direction is c. Spins along a cost 1.07 meV per magnetic atom more, and along b, the hardest, 1.45. The barrier between the first two is K = 2.89 MJ/m³, to within about 0.12 from the k-points and how they are summed.", "In meV per magnetic atom, the energy along a less that along c is made of +1.04 from spin–orbit coupling in second variation with smearing, +0.04 from removing the smearing and −0.01 from the dipolar fields between the atoms (without a sample's shape). Half the change in each element's spin–orbit energy is Pt +1.19, Mn +0.00, Si +0.00. That splits what two elements cause together equally between them, and would add up to the first part if second order were exact.", "Orbital moments are means over a site's atoms, projected on orthogonalised (Löwdin) atomic orbitals, in second variation, and positive where parallel to the atom's spin.", "The dipolar part is summed over the spin density of the run without spin–orbit coupling. It leaves out each atom's field on itself, taking an atom to be all the points that lie nearest to it.", "In its projected form, r²SCAN sees the spin density only along the direction that is being tested, so a tilt of the spins away from that direction has no exchange field.", "The finest k-mesh has 8,748 points. The directions' energies are summed on it by tetrahedra, which have no smearing but converge more slowly with the k-mesh. The density, the spin and orbital moments and the elements' shares have a Gaussian smearing of 0.1 eV. The PAW data and the cutoff, of 627 eV, are the defaults of the DFT code.", "The remaining notes are on the crystal's structure and ground state.", "The magnetic order is undecided, since the lowest states are too close to rank with confidence."]}, "run_times": {"this_property": ["r²SCAN single point (8 atoms, 324 k-points, spin-polarised): 30 s on 4 vCPUs (Intel Xeon).", "NumPy and SciPy, dipolar sum over the spin density: 6 s on 4 vCPUs (Intel Xeon).", "r²SCAN single point with force-theorem magnetic anisotropy, continued from the converged state, 2 runs (8 atoms, 324 k-points, spin-polarised): 4.7 min (2,592-point k-mesh for the non-self-consistent bands) and 11 min (8,748-point k-mesh for the non-self-consistent bands) on 4 vCPUs (Intel Xeon).", "Together these used 64 vCPU-minutes."]}}